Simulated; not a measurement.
{"formula": "Zr8MoSn2", "space_group": "Immm", "property": "Bader charges", "method": {"name": "r²SCAN, with Bader's analysis of the density", "program": "our DFT code", "known_error": "In our tests on over 100 crystals, our DFT code's and VASP's mean charges of an element differed by 0.01 e in the median, and by about 0.3 e at most, in perchlorates, where our DFT code's match a calculation with all the electrons."}, "notes": ["Sites are numbered by element in the order of the structure's list, and are given only where an element's atoms differ by 0.05 e or more.", "A Bader charge is not an oxidation state: in a salt it's usually smaller, and in an alloy it also counts how the atoms share the space.", "Our own script averages the atoms' charges, and gives any maximum of the density on a bond between two like atoms of a non-metal or metalloid to those atoms.", "Electrons between the atoms, as in an electride, count as an atom's unless the density has a maximum there.", "The values leave out spin–orbit coupling."], "caution": "The crystal's structure or ground state is in some doubt; see the notes after the results.", "structure": {"cell": {"a": 5.105, "b": 6.666, "c": 14.397}, "sites": [["Zr", "4g", 0, 0.2543, 0], ["Zr", "4i", 0, 0, 0.1754], ["Zr", "8l", 0, 0.2356, 0.364], ["Mo", "2b", 0, 0.5, 0.5], ["Sn", "4j", 0.5, 0, 0.3136]], "relaxed_in": "r²SCAN", "starting_structure": "a calculated one from the Alexandria database"}, "values": {"mean_charges_e": {"Zr": 0.66, "Mo": -1.86, "Sn": -1.72}, "charges_of_unlike_sites_e": {"Zr1": 0.64, "Zr2": 0.64, "Zr3": 0.69}, "mean_basin_volumes_Å3": {"Zr": 19.4, "Mo": 27.0, "Sn": 31.2}}, "ground_state": {"method": "r²SCAN", "program": "our DFT code", "energy_above_hull_meV_per_atom": 83, "magnetic_order": "ferromagnetic", "kind_of_order_is_decided_in_this_method": false}, "notes_on_the_results": {"notes": ["The remaining notes are on the crystal's structure and ground state.", "The magnetic order is undecided, since the lowest states are too close to rank with confidence. DFT often gives a metal weak moments that the real one lacks, so this one's may not be real."]}, "run_times": {"this_property": ["Our DFT code, r²SCAN single point with Bader charges (11 atoms, 432 k-points, spin-polarised): 63 s on 16 vCPUs (AMD EPYC)."]}}